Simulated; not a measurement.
{"formula": "Sr2Ir3ZnGa4", "space_group": "P-4m2", "property": "electric field gradients and quadrupole couplings", "method": {"name": "r²SCAN", "program": "dft", "known_error": "In our tests on 74 crystals, 83 quadrupole couplings of various elements lay typically 10% from the measured ones, and within 25% four times in five, though small ones can be far off."}, "notes": ["Spin–orbit coupling is left out, which can move the gradients at and beside Ir. In our tests it moved some heavy elements' by next to nothing, and Bi's in Bi₂Se₃ by over half."], "caution": "Some of these results are doubtful; see the notes after them.", "structure": {"cell": {"a": 4.275, "c": 10.518}, "sites": [["Sr", "2g", 0, 0.5, 0.2524], ["Ir", "1a", 0, 0, 0], ["Ir", "2g", 0, 0.5, 0.6282], ["Zn", "1b", 0.5, 0.5, 0], ["Ga", "1c", 0.5, 0.5, 0.5], ["Ga", "1d", 0, 0, 0.5], ["Ga", "2g", 0, 0.5, 0.8687]], "relaxed_in": "r²SCAN", "starting_structure": "a calculated one from the Alexandria database"}, "values": {"sites": null}, "ground_state": {"method": "r²SCAN", "program": "dft", "energy_above_hull_meV_per_atom": 67, "magnetic_order": "none"}, "notes_on_the_results": {"notes": ["The gradients are for atoms at rest. Vzz is the tensor's principal value of largest size, in 10²¹ V/m², and η its asymmetry. C_Q is the size of eQVzz/h, for ¹⁹¹Ir, which has spin 3/2 and Q = +816 mb (Stone, IAEA, INDC(NDS)-0833, 2021). A site's number counts its element's sites in the structure's order. None is given as a value, since a gradient at Ir didn't settle.", "The gradient at Ir1 didn't settle, since its Vzz of about +0.55 changes by 0.39 on a coarser mesh of k-points.", "At Ir2, Vzz = −14.2 along c (towards a neighbouring Ga) and η = 0.05, so ¹⁹¹Ir has C_Q = 280 MHz and its NQR line at 140 MHz.", "By Löwdin's projections, Ir2's d orbitals hold 8.21 electrons, and dxy + dx²−y² − (dxz + dyz)/2 − dz² is +0.06, with z along the axis of Vzz. These counts move charge from anions to cations, so they compare only between sites with like neighbours, and to about 0.03 electron. A positive imbalance makes Vzz more positive, but uneven p orbitals, which aren't counted, often outweigh it.", "Vzz at other sites: Sr +3.19, Zn +4.27, Ga1 −0.46, Ga2 −1.25, Ga3 +6.06.", "At another element's site that isn't called unsure, a coarser mesh of k-points may change the gradient by up to a quarter, or by 0.04 × 10²¹ V/m² where it is small."]}, "run_times": {"this_property": ["r²SCAN single point with electric field gradients (10 atoms, 2,000 k-points, 800 eV cutoff): 2.1 min on 16 vCPUs (AMD EPYC).", "r²SCAN single point with electric field gradients (10 atoms, 968 k-points, 800 eV cutoff): 3.2 min on 4 vCPUs (AMD EPYC).", "r²SCAN single point (10 atoms, 432 k-points): 39 s on 4 vCPUs (AMD EPYC).", "Together these used 50 vCPU-minutes."]}}